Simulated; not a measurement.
{"property": "core-level binding energies and their shifts (XPS)", "surface": "amorphous SiO₂ with 4.1 OH per nm²", "species": "What this step leaves on the surface.", "step": "Later ligand exchange, on amorphous SiO₂ with 4.1 OH per nm²: first TaCl₅ binds at O–H and loses Cl as HCl; then the grafted group loses Cl as HCl to another O–H; and in this step the grafted group loses Cl as HCl to another O–H", "equation": "O–H* + (O)₂TaCl₃* → (O)₃TaCl₂* + HCl", "notation": "A star marks what is bound to the surface. The atoms before a grafted atom count the surface's hydrogens that its ligands have taken, and it may be bonded to more.", "molecules": ["TaCl₅, tantalum pentachloride", "HCl, hydrogen chloride"], "series": ["Core levels after a step on several surfaces: first TaCl₅ binds at X–H and loses Cl as HCl; then the grafted group loses Cl as HCl to another X–H; and in this step the grafted group loses Cl as HCl to another X–H, changing the surface", "Core levels after a step on amorphous SiO₂ with 4.1 OH per nm²: first MCl₅ binds at O–H and loses Cl as HCl; then the grafted group loses Cl as HCl to another O–H; and in this step the grafted group loses Cl as HCl to another O–H, changing the central atom M", "Core levels after a step on amorphous SiO₂ with 4.1 OH per nm²: first TaL₅ binds at O–H and loses L as HL; then the grafted group loses L as HL to another O–H; and in this step the grafted group loses L as HL to another O–H, changing the ligand L", "Core levels after a step on amorphous SiO₂ with 4.1 OH per nm²: TaCl₅ loses one Cl after another, the first as it arrives from the gas, changing the number of ligands already lost"], "slab": "The slab was cut from a glass that the learned potential PET-MAD-S 1.6 quenched from the melt, and that r²SCAN+rVV10 relaxed to zero stress. Its lower part is held, and the cut bonds there are capped with H or OH. That potential chose which silanols to condense, and annealed the top, and r²SCAN+rVV10 then chose among several forms. Here its cell has 60 O, 29 Si, 9 H, Ta and 2 Cl in all, on 1.45 nm², which makes 0.69 of the added species per nm². This is one patch of 1.5 nm² of one glass, whose sites differ from each other and from other patches'. It has strained small rings, and hollows about 5 Å deep. The clean face is metastable, as a rearranged form of a slab of 101 atoms lies about 1.6 eV lower in r²SCAN+rVV10.", "definition": "A binding energy is the energy that takes one electron out of that atom's core shell, with the other electrons relaxed and the nuclei held, as in the main line of an X-ray photoelectron spectrum (XPS). It counts from the clean face's vacuum level, with the substrate's own lines held where they are on the clean face, as spectra are aligned in practice. A measured spectrum counts from the sample's Fermi level, and so lies several eV lower, so it's the distances between the lines here, the substrate's included, that compare with one. A shift is this line less the other, so that a positive one is a higher binding energy. Its initial-state part is the change in the depth of the shell's Kohn–Sham level without a hole, and its final-state part is the rest, which is negative where the hole is better screened. Satellites, multiplets and vibrations are left out.", "method": "Plane-wave PAW DFT in VASP 6.6.1, in r²SCAN, HSE06 and PBEsol, all on that one structure, with a cutoff of 450 eV, real-space projectors, Gaussian smearing of 0.05 eV, the Γ point, and the Coulomb kernel cut off across the vacuum. The PAW files are O, Si_GW, H, Ta_pv and Cl_GW. Each energy is the difference of two self-consistent total energies, with and without the hole (ΔSCF). The hole is spherical and has no spin, and the rest of the core is frozen. The runs have no spin. The electron leaves the slab. Our own classical correction turns the thin slab, with a hole in every cell, into a thick solid with one hole. It treats the hole as a charge in a layered dielectric (after Komsa and Pasquarello, Phys. Rev. Lett. 110, 095505, 2013), whose permittivity is the slab's own answer to a field in r²SCAN. With a hole the bands' fillings are held, with few or no empty bands, so VASP's warnings of too few bands and of their order are expected. The energy is minimised until a step gains under 3 meV, or for at most 16 steps (twice, if those still gain over 30), in PBEsol from the ground state's orbitals, and then in each other functional from the last one's. That aims at the state which grows out of the ground state, though where the hole pulls an empty level down, electrons can drift into it. Charges are Bader's, from critic2, and count the hole's own. They're only a rough guide to a shift, since a hole makes its atom's basin swell, and the border between two atoms of one element moves easily. So a species' gain of Bader electrons overstates what the hole draws from the slab, most of all where its atom is bonded to the surface. A bond here is a distance within about 0.4 Å of the sum of two covalent radii.", "scale": "The calculation gives only differences, so each functional is made to match one measured line of each element, which no shift depends on: Ta 4f7/2 at 21.6 eV from the Fermi level in tantalum (as given by the X-Ray Data Booklet), with HSE06 made to match r²SCAN on TaCl5 gas instead; Cl 2p3/2 at 207.39 eV in HCl gas (as given by Beach, 1985); O 1s at 539.9 eV in H2O gas (as given by Ozaki et al., 2016); Si 2p3/2 at 107.1 eV in SiH4 gas (our estimate from the 107.3 eV that Ozaki et al., 2016 give for Si 2p, which we take for the doublet's centre). ", "known_errors": "Our lab check was on OH, water and small molecules on oxides, half of them on TiO₂. r²SCAN missed 14 measured shifts between two lines of one element in one sample by 0.30 eV on average, or 11% of their mean size (HSE06 by 0.31 eV and PBEsol by 0.29 eV), and by 1.1 at most, and had the right sign in 14 of the 14 of 0.2 eV or more. It missed 4 distances between lines of unlike elements by 0.34 eV on average, or 0.16% (HSE06 by 0.26 eV and PBEsol by 0.53 eV), and by 0.5 at most. That met our own marks. It had no case like this one, with such a species on this sort of substrate, so these values' errors may be larger. A transition metal's own line in a compound is less sure: r²SCAN missed 6 measured shifts of Ti, Cr, Fe and Co between gases by 0.45 eV on average, or 18% (HSE06 by 0.30 eV). The scale of Ta is set in a metallic crystal, and carries over to other materials less well. On such scales r²SCAN's binding energies of gases were off from measurements by -0.1 to +0.1 eV for Sn, -1.2 to -0.3 eV for Ti, -1.1 to -0.3 eV for Cr, +0.3 to +0.4 eV for Fe and +0.2 to +0.9 eV for Co (at most 0.3%), and no other element was tested. A distance between such a line and another element's has that error too, and shifts between like compounds should be surer. On the molecules by which we chose the PAW files, r²SCAN's shifts differed on average from those of all-electron PySCF, whose whole core relaxes, by 0.19 eV for Ta (6%; 3 molecules; 0.07 eV in the final-state part alone), 0.09 eV for Cl (3%; 7 molecules; 0.03 eV in the final-state part alone), 0.03 eV for O (2%; 8 molecules; 0.05 eV in the final-state part alone) and 0.18 eV for Si (7%; 6 molecules; 0.11 eV in the final-state part alone). In tests on a few insulators and semiconductors, a line moved by 0.03 eV on average and 0.16 at most with the holes twice as far apart, at the same coverage (21 holes, in PBEsol); by 0.03 eV on average and 0.10 at most with a thicker slab (9 holes, in PBEsol); by 0.01 eV on average and 0.08 at most with a finer k-mesh (15 holes, in PBEsol); by 0.03 eV on average and 0.13 at most with a cutoff of 600 eV and exact projectors (9 holes, in r²SCAN). Between our thin slabs of one compound, the distance of the substrate's own lines from each other varies by up to about 0.4 eV (0.7 in SrTiO₃). No shift of a surface species from a free molecule was checked against measurements, and such a one also has the error of the face's vacuum level. The lines are for this coverage, and include the field of the species in the other cells. In three PBEsol tests outside metals, a quarter of the coverage moved a line by 0.14 to 0.37 eV, or 14 to 27% of the species' change to the vacuum level. A line also depends on its structure: bonds 0.02 Å shorter moved one molecule's Hf 4f by 0.22 eV.", "substrate": {"about": "Its own lines are of a hole on one atom near the clean slab's middle, which is only 5 Å under its outermost atoms, moved by their initial-state shifts to the mean of that element's atoms there.", "binding_energy_eV": {"Si 2p3/2": {"r²SCAN": 108.86, "HSE06": 108.91, "PBEsol": 108.59}, "O 1s": {"r²SCAN": 538.2, "HSE06": 538.17, "PBEsol": 538.16}}, "standard_deviation_of_those_atoms'_levels_in_r²SCAN_eV": {"Si": 0.18, "O": 0.16}, "electronic_permittivity_in_the_slab's_middle_in_r²SCAN": 2.3, "change_of_the_vacuum_level_from_the_clean_face's_in_r²SCAN_eV": 0.13}, "lines": [{"line": "Ta 4f7/2", "atom": "Ta1", "which_is": "Ta in Cl2Ta, bonded to 2 Cl, and to 3 O of the surface", "atoms_like_it_with_itself": 1, "bond_lengths_ang": {"Cl": [2.26, 2.38], "surface O": [1.87, 1.91, 1.93]}, "height_over_the_clean_face's_outermost_heavy_atom_ang": 0.4, "binding_energy_eV": {"r²SCAN": 33.27, "HSE06": 33.35, "PBEsol": 32.63}, "shifts": [{"from": "free TaCl5's Ta bonded to 5 Cl", "eV": {"r²SCAN": -0.57, "HSE06": -0.5, "PBEsol": -0.62}, "initial-state_part_in_r²SCAN_eV": -0.17, "final-state_part_in_r²SCAN_eV": -0.4}], "in_r²SCAN": {"bader_charge_without_and_with_the_hole_e": [2.78, 2.6], "species'_gain_of_bader_electrons_with_the_hole": 0.69, "correction_for_the_hole's_images_already_included_eV": 2.41}}, {"line": "Cl 2p3/2", "atom": "Cl2", "which_is": "Cl in Cl2Ta, bonded to Ta", "atoms_like_it_with_itself": 1, "bond_lengths_ang": {"Ta": [2.38]}, "hydrogen_bonds": ["accepted from O, 2.11 Å from the H"], "height_over_the_clean_face's_outermost_heavy_atom_ang": 1.4, "binding_energy_eV": {"r²SCAN": 204.95, "HSE06": 205.02, "PBEsol": 204.94}, "shifts": [{"from": "free TaCl5's Cl bonded to Ta (the mean of 5 such atoms, at 205.97 eV in r²SCAN, which lie from 205.54 to 206.26)", "eV": {"r²SCAN": -1.01, "HSE06": -0.98, "PBEsol": -1.02}, "initial-state_part_in_r²SCAN_eV": -0.61, "final-state_part_in_r²SCAN_eV": -0.4}], "in_r²SCAN": {"bader_charge_without_and_with_the_hole_e": [-0.61, 0.08], "species'_gain_of_bader_electrons_with_the_hole": 0.28, "correction_for_the_hole's_images_already_included_eV": 2.46}}, {"line": "Cl 2p3/2", "atom": "Cl3", "which_is": "Cl in Cl2Ta, bonded to Ta", "atoms_like_it_with_itself": 1, "bond_lengths_ang": {"Ta": [2.26]}, "height_over_the_clean_face's_outermost_heavy_atom_ang": 2.4, "binding_energy_eV": {"r²SCAN": 205.75, "HSE06": 205.83, "PBEsol": 205.71}, "shifts": [{"from": "free TaCl5's Cl bonded to Ta (the mean of 5 such atoms, at 205.97 eV in r²SCAN, which lie from 205.54 to 206.26)", "eV": {"r²SCAN": -0.22, "HSE06": -0.17, "PBEsol": -0.25}, "initial-state_part_in_r²SCAN_eV": 0.21, "final-state_part_in_r²SCAN_eV": -0.43}], "in_r²SCAN": {"bader_charge_without_and_with_the_hole_e": [-0.48, 0.15], "species'_gain_of_bader_electrons_with_the_hole": 0.3, "correction_for_the_hole's_images_already_included_eV": 2.51}}, {"line": "O 1s", "atom": "O4", "which_is": "surface O bonded to Si, and to Ta of the species", "atoms_like_it_with_itself": 3, "bond_lengths_ang": {"Si": [1.65], "species Ta": [1.93]}, "height_over_the_clean_face's_outermost_heavy_atom_ang": -0.4, "binding_energy_eV": {"r²SCAN": 537.79, "HSE06": 537.81, "PBEsol": 537.79}, "shifts": [{"from": "the substrate's own line", "eV": {"r²SCAN": -0.42, "HSE06": -0.36, "PBEsol": -0.37}, "initial-state_part_in_r²SCAN_eV": 0.29, "final-state_part_in_r²SCAN_eV": -0.71}], "in_r²SCAN": {"bader_charge_without_and_with_the_hole_e": [-1.38, -0.81], "range_of_the_like_atoms'_initial-state_shifts_from_this_one_eV": [-0.26, 0.14], "correction_for_the_hole's_images_already_included_eV": 2.35}}], "agreement_of_the_functionals": {"shifts_whose_sign_they_agree_on": 4, "shifts_whose_sign_they_disagree_on": 0, "their_mean_span": "0.07 eV, or 13% of the shifts' mean size"}, "clean_face's_top_atoms'_binding_energies_in_r²SCAN_eV": ["O bonded to H and Si, 0.0 Å deep: 537.80", "O bonded to H and Si, 0.4 Å deep: 538.92", "O bonded to 2 Si, 2.8 Å deep: 538.15"], "structure": {"about": "In Å, with z along the outward normal. The atoms with lines are numbered, and the rest of the species and the slab's nearest atoms follow.", "cell_ang": [[12.048, 0.0, 0.0], [-0.184, 12.041, 0.0], [0.0, 0.0, 23.0]], "atoms": ["Ta1 0.00 0.00 0.00", "Cl2 1.65 -1.41 0.97", "Cl3 -0.65 0.78 2.02", "O4 1.45 1.00 -0.79", "Si 1.77 2.29 -1.76", "O -1.17 1.10 -0.96", "O -1.05 -1.48 -0.59", "H 2.08 -3.02 -0.32", "O 0.34 3.02 -1.96", "O 2.38 1.76 -3.19", "O 2.84 3.38 -1.16", "O 2.07 -3.78 -0.93", "Si -1.17 2.40 -1.93", "Si -1.64 -2.48 -1.74"]}, "run_times": ["the ground state of a slab in VASP, in PBEsol and then r²SCAN and then HSE06, with its answer to a field (101 atoms): 1,089 s on 16 vCPUs (AMD EPYC).", "a core hole of a slab in VASP, in PBEsol and then r²SCAN and then HSE06, 4 runs (101 atoms): 427 to 655 s each on 16 vCPUs (AMD EPYC, Intel Xeon)."]}